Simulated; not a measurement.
{"film": "Rh", "face": "Rh(111)", "precursor": "Rh(CH2CHCH2)(CO)2", "co_reactants": ["O2", "H2"], "about": "A calculated cycle of thermal atomic layer deposition (ALD), in growth on one face of the film itself, so it says nothing of nucleation on another material. Its values are calculated, and use a measurement only where they say so. The precursor and the process may never have been tried, and volatility wasn't calculated. * marks an adsorbed species, (g) a gas and (s) a solid. Formulas show which atoms are joined, and no multiple bonds.", "caveat": "In rev-vdW-DF2's tests of this slab with Cl, CO and an adatom, a finer k-mesh than the energies' moved an energy of adsorption by up to 0.01 eV (0.6%), a wider cell (where the site was the same) by 0.04 eV (2.1%), and more held layers by 0.06 eV (3.0%), where the percentages are of those energies' mean size. The clean slab has no moment in rev-vdW-DF2, but r²SCAN+rVV10 has a magnetic state that is 3 meV an atom lower, which isn't used.", "series": ["Thermal ALD on Rh(111) with O2 and then H2, in which the metal's precursor changes", "Thermal ALD on Rh(111) from Rh(CH2CHCH2)(CO)2, in which the co-reactant changes", "Thermal ALD from Rh(CH2CHCH2)(CO)2 and O2 and then H2, in which the film or its face changes"], "conditions": "Rh(CH2CHCH2)(CO)2 at 10 Pa for 2 s, then O2 at 100 Pa for 10 s, then H2 at 100 Pa for 10 s, each followed by 5 s in vacuum.", "method": {"slab": "The slab was cut from the crystal at rev-vdW-DF2's lattice (a = 3.811 Å), and is 6.6 Å thick, with its lowest 50% of atoms held.", "dft": "Plane-wave PAW DFT in our DFT code. Each adsorbed fragment and each step was calculated alone on a slab about 11 to 14 Å wide. Learned potentials proposed poses and paths, and rev-vdW-DF2 gave the structures and the adsorbates' harmonic vibrations. r²SCAN+rVV10, optB88-vdW and RPBE are single points on those. optB88-vdW is close kin to rev-vdW-DF2, so their agreement shows little. RPBE has no dispersion, and can leave a molecule unbound on those structures, which acts as a false barrier to its landing, so its kinetics means little for bulky precursors.", "network": "The steps were listed by rule: the loss of each ligand, the scissions of small fragments, chosen transfers of H and of ligands, and the ways to volatile products. A step outside that list may be faster. A metal complex or silane that any of our cycles doses is taken only in the pose in which it lands, even where a step makes it on the face. Some have a form that is lower by 0.2 to about 2 eV, so such a step can be far too slow. A larger ligand breaks down only by the one or two routes that a rough search with the learned potential PET-MAD found easiest, and takes H in one order. That choice matters: for one Ru precursor, adding other cycles' carbon fragments cut the growth 7 to 600 times, and the precursor's own deposition thousands of times.", "rates": "Harmonic transition-state theory, on the adsorbates' own modes less a saddle's lowest, with those under 50 cm⁻¹ raised to that, and ideal gases with their full entropy. There's no tunnelling, and equivalent paths count once. Diffusion and a molecule's landing in its adsorbed state are assumed to have no barrier. An atom joins or leaves a solid, with no barrier, as a bare adatom. On a flat face a lone one usually lies well above the solid, so the last ligand may leave more easily at a real step or island. A metal atom can also do so with one of the face's O, as at a kink, and in a further run with one halogen. Either can give etching, which may or may not be real. Where DFT's layers of a compound film's own elements, or of Al or Zn, gather into islands, atoms also pass straight between those and the solids, which can speed etching as well as growth, though a step's values are a lone adatom's. Other atoms first have to leave theirs.", "simulation": "Our own mean-field rate equations, with 15 sites a nm² and nothing fitted to measurements, ran from the clean face for up to 100 cycles. Residues can go on building up for thousands, so even a growth that isn't marked as still changing may later fall, or stop. By-products never return, one with a metal, Si or B but no C or H leaves no faster than its vapour pressure in that functional allows (where it isn't also a reactant, and the calculated solids and 100 Pa of O2 can make it up; RPBE's is often many powers of ten above the others', and can give false etching), and the face keeps its structure. In a cycle, residues stay on top and block the face, and a solid that their chemical potentials favour is only noted. The precursor was also run by itself, on the steps that all its cycles on this face share, and once more with its metal's carbides, nitrides, oxides and phosphides free to grow and one atomic layer of the film within reach. Any carbon of its own can also become graphite, with no barrier, in a third such run, and in no other. In those three its own O, and its N except on a nitride, are crowded as its other fragments are. No other solid has a surface of its own, so the model can miss the growth of an oxide that ends a real window. The cycles ended sooner only where they repeated exactly, or were very slow to integrate. Any others are marked as still changing if their deposit varied by over 5% plus 0.005 atoms a nm² in the last 30, unless they swing. A swing's mean can depend on the time steps. Bare foreign adatoms that are under 1e-20 a site name no solid, unless the face also holds islands of them, or bare carbon chains.", "crowding": "A fragment's binding weakens as in DFT's layers of it, or of one with the same two or more atoms other than H, and steeply beyond the densest, which a small cell can make too sharp for a large ligand. Any other, and NH3, is raised by the layer's spreading pressure times its van der Waals footprint, and if it's volatile by at most its binding. Any attraction in DFT's layers is left out, unless single atoms gather into islands. A gas with a calculated vapour pressure counts as volatile above 1e-4 Pa, a sharp switch that can itself start or stop the growth. Only this cycle's own layers lend their curves, so another cycle on this face may crowd the same fragment differently. A molecule that may lie on top of the layer takes almost no room, so one that evaporates slowly can pile up past a layer. A metal complex's saddle is raised as its reactants are, and any other by the mean of its two sides. There are no hydrogen bonds between unlike species, so NH3 and H2O are hindered too much. In 5678 of our rev-vdW-DF2 calculations of a fragment or a saddle in a layer of another, made after this rule was chosen, the mean rise was 0.52 eV, and 0.80 eV by this rule, whose mean error was 0.50 eV (77% of the rises' mean size). 40% of those layers were of O, CO, Cl or F, and 75% on pure metals. A full layer can jam, since a step's products need their whole size in it, which can give a false lack of growth. Growth can be very sensitive to those sizes: making one residue 7% smaller cut one cycle's a hundredfold, and giving fragments that differ only in H their own sizes, in place of one, moved some onsets by over 200 K, in several functionals alike. The model also assumes that H crowds only H, that bare metal atoms crowd only each other, that a co-reactant's own O, N, halogen, Si, B, Al or Zn species crowd only each other (but for O beside a halide or oxide precursor), and that all the rest crowd each other. In DFT's layers those groups do crowd each other. The assumption stands in for a real layer's defects and for reactions on top of it, so the groups' amounts can add up to more than a real face holds. One further run has a single group. Where a layer was calculated in two cells, and its lone fragment binds more strongly in the wider one than in the narrower, that gain is left out, as is any smaller repulsion."}, "checks_against_measurements": ["This model missed our pass mark against published processes (70% of each outcome right, and temperatures within 50 K, better than guessing their median and 75% in order). So did an earlier version, whose cases guided its changes. It ran at its own doses, on flat faces, and is fitted to no case, but wasn't built blind to any. Growth counted, self-limited or not, at any temperature that the paper tried, unless one foreign solid stayed favoured. The figures are rev-vdW-DF2's. Its new cases are too few for a pass. Of 6 processes that grew the metal, it grew it in 3, but all of those are just old cases with one more dose. In 6 that grew an oxide or a nitride, it grew no metal, but nothing else either. For 7 precursors, its temperatures of decomposition were a mean 219 K from the published ones (42% of the absolute temperature; +162 K with its sign), or 120 K (23%; +40 K) if their carbon can become graphite, against 85 K for guessing their median. Many of the published ones are only upper bounds, and one is disputed. On the old cases, which are no test of the changes, it grew the metal in 19 of the 24 that did (RPBE in 4, and rev-vdW-DF2 in 2 if every adsorbate crowds every other), and wrongly in 3 of the 11 that didn't. It was off by 78 K (16%; +58 K) in 18 lowest reported temperatures of growth, against 47 K for guessing, and by 267 K (50%; +255 K) in 8 of decomposition, or 126 K (24%; +37 K) with graphite, against 86 K. Temperatures outside 50 to 650 °C count as those ends, and without graphite 9 of the 15 precursors didn't decompose below 650 °C. Most of the processes that grew the metal burn the ligands of Ru, Rh or Ir, and none confirms the model's growth from a chloride, or of a silicide or an aluminide.", "Against the tabulated enthalpies of 26 whole reactions of 12 precursors (halides, carbonyls and RuO₄), for each molecule of precursor, the mean absolute error was 1.57 eV (47% of the mean size) in rev-vdW-DF2, 1.59 (47%) in r²SCAN+rVV10, 1.94 (57%) in optB88-vdW and 1.76 (52%) in RPBE. Every one was too far uphill in every method, so the methods' spread doesn't show this error. VASP repeated three of them in all but RPBE, and was a further 0.05 to 0.36 eV uphill (2% to 13% of the error). In rev-vdW-DF2, 93 differences between them of over 0.3 eV (5.1 on average) were 15% off, and 95% had the right sign. So rev-vdW-DF2 missed our pass mark (0.5 eV and 15%). For 3 that burn two precursors' ligands, the mean absolute error was 5.53 eV (8.9% of the mean size) in rev-vdW-DF2, 4.46 (7.1%) in r²SCAN+rVV10, 5.67 (9.1%) in optB88-vdW and 4.88 (7.8%) in RPBE. So rev-vdW-DF2 missed our pass mark (the same).", "Against 15 barriers of small molecules on Ru, Rh, Ir and NiAl, derived from measurements (three are those of functionals that match molecular beams, one of them RPBE), the mean absolute error was 0.41 eV (46% of the mean size) in rev-vdW-DF2, 0.50 (55%) in r²SCAN+rVV10, 0.35 (39%) in optB88-vdW and 0.16 (18%) in RPBE. On average rev-vdW-DF2 put the 7 from the gas 0.56 eV (77%) too low, the 5 splittings on the surface 0.29 eV (31%) too low and the 3 recombinations 0.28 eV (22%) too high. In rev-vdW-DF2, 29 differences between them of over 0.2 eV (0.87 on average) were 58% off, and 86% had the right sign. So rev-vdW-DF2 missed our pass mark (0.2 eV and 25%, with differences under 50% off and 85% right in sign). RPBE met it. Trends between faces are barely tested. No measured case had a halogen, a precursor or a large ligand, or was on Mo or a silicide.", "Against 9 binding energies of H, O and small molecules on Ru, Rh and Ir, derived from measurements, the mean absolute error was 0.33 eV (29% of the mean size) in rev-vdW-DF2, 0.49 (43%) in r²SCAN+rVV10, 0.33 (29%) in optB88-vdW and 0.29 (25%) in RPBE. In rev-vdW-DF2, all of them were too strong. RPBE's error is mostly that of NH₃ and two alkanes, which it binds too weakly or not at all. In rev-vdW-DF2, 7 differences between them of over 0.2 eV (0.61 on average) were 25% off, and 100% had the right sign. So rev-vdW-DF2 missed our pass mark (0.2 eV and 25%, with differences under 50% off and 85% right in sign). Trends between faces are barely tested. No measured case had a halogen, a precursor or a large ligand, or was on Mo or a compound."], "this_network": {"fragments": 60, "steps": {"with a saddle": 118, "with an estimated top": 2, "left out for want of a value": 1}, "layers": 11, "left_out": ["CH2* + O* → CH* + OH*"]}, "how_steps_are_given": "Each functional's list is the reaction energy and the barrier (electronic, in eV), and log10 of the rate constant per second at 200, 300 and 400 °C. All are for the bare face, and count from reactants that lie apart, so crowding changes them. A rate is the constant times each reactant's coverage, and a landing's is for one site at its dose's pressure. The bonds and the prefactor are rev-vdW-DF2's, and the prefactor goes with the electronic barrier at 300 °C. The lists of fastest steps rank only scissions, chosen transfers and desorption, and not additions or most other reverse steps, which may be faster.", "cycle": {"simulation": "rev-vdW-DF2's at 175 °C", "outcome": "self-limited growth", "its last cycle's balance for each Rh atom, to two figures, without traces but with side reactions, which an endless supply of gas can make huge": "Rh(CH2CHCH2)(CO)2(g) + 0.64 H2(g) + 4.5 O2(g) → Rh(s) + 3 CO2(g) + 2 CO(g) + 3.1 H2O(g)", "route": "One closed route along that cycle's net flows, for one unit of Rh. Others run beside it, so its net reaction needn't be the balance. On balance this route takes up no H2.", "net": {"reaction": "Rh(CH2CHCH2)(CO)2(g) + 17/4 O2(g) → Rh(s) + 3 CO2(g) + 2 CO(g) + 5/2 H2O(g)", "electronic energy, and free energy at 200, 300 and 400 °C with each gas at 1 bar, in eV": {"rev-vdW-DF2": [-16.84, -18.09, -18.36, -18.63], "r²SCAN+rVV10": [-16.61, -17.87, -18.14, -18.4], "optB88-vdW": [-16.84, -18.09, -18.36, -18.63], "RPBE": [-16.29, -17.55, -17.81, -18.08]}, "agreement": "The functionals agree on the sign at 300 °C, where they differ by up to 0.55 eV, or 3% of its mean size.", "by_other_methods": {"about": "Enthalpy at 298 K, partly from measurement. The gases and the solid's free atoms are in each method, in Gaussians, with rev-vdW-DF2's vibrations. The atoms condense by their elements' measured enthalpies of sublimation (CRC Handbook, 2000), and a compound forms from its elements in rev-vdW-DF2. It has no spin–orbit coupling, whose lowering of a heavy atom would put deposition further downhill. No rate or simulation uses it. Against the tabulated enthalpies of 12 reductions of gaseous halides and oxides by H₂, the mean absolute error was 0.46 eV (20% of the mean size) in ωB97M-V, 0.55 (23%) in ωB97M(2) and 0.35 (15%) in CCSD(T). So ωB97M-V missed our pass mark (0.5 eV and 15%). On the 26 reactions by which the slabs' methods were checked, the mean absolute error was 0.72 eV (21% of the mean size) in ωB97M-V, 0.85 (25%) in ωB97M(2) and 0.32 (9.4%) in CCSD(T). On the 3 that burn ligands, the mean absolute error was 1.68 eV (2.7% of the mean size) in ωB97M-V, 1.68 (2.7%) in ωB97M(2) and 0.32 (2.1%) in CCSD(T) (on the 1 that gave a value). No scored case had Rh or Ir.", "enthalpy_at_25_°C_eV": {"CCSD(T)": -18.68, "ωB97M-V": -18.72, "ωB97M(2)": -18.18}}}, "doses": [{"dose": "Rh(CH2CHCH2)(CO)2", "sum": "Rh(CH2CHCH2)(CO)2(g) → Rh(s) + CCHC* + 2 CO(g) + 2 H2(g)", "steps": [{"step": "Rh(CH2CHCH2)(CO)2(g) → Rh(CH2CHCH2)(CO)2*", "rev-vdW-DF2": [-3.27, 0.0, 3.8, 3.7, 3.7], "r²SCAN+rVV10": [-3.78, 0.0, 3.8, 3.7, 3.7], "optB88-vdW": [-3.25, 0.0, 3.8, 3.7, 3.7], "RPBE": [-1.63, 0.0, 3.8, 3.7, 3.7]}, {"step": "Rh(CH2CHCH2)(CO)2* → Rh(CH2CHCH2)(CO)* + CO*", "rev-vdW-DF2": [-0.11, 0.25, 10.7, 11.1, 11.5], "r²SCAN+rVV10": [-0.1, 0.24, 10.8, 11.3, 11.6], "optB88-vdW": [-0.07, 0.26, 10.6, 11.1, 11.4], "RPBE": [-0.14, 0.22, 11.1, 11.5, 11.7], "bonds_at_the_saddle": "Rh–C 2.76 Å", "log10_prefactor": 13.4}, {"step": "Rh(CH2CHCH2)(CO)* → Rh(CO)* + CH2CHCH2*", "note": "Its top is the highest of several saddles.", "rev-vdW-DF2": [0.1, 0.22, 10.9, 11.1, 11.3], "r²SCAN+rVV10": [0.05, 0.16, 11.5, 11.7, 11.8], "optB88-vdW": [0.12, 0.28, 10.2, 10.6, 10.9], "RPBE": [0.37, 0.59, 6.9, 7.8, 8.5], "bonds_at_the_saddle": "Rh–C 2.10 Å", "log10_prefactor": 13.0}, {"step": "CH2CHCH2* → CH2CHCH* + H*", "rev-vdW-DF2": [0.06, 0.53, 8.2, 9.0, 9.5], "r²SCAN+rVV10": [0.0, 0.5, 8.6, 9.3, 9.8], "optB88-vdW": [0.17, 0.66, 6.9, 7.9, 8.6], "RPBE": [0.19, 0.68, 6.7, 7.7, 8.4], "bonds_at_the_saddle": "C–H 1.60 Å", "log10_prefactor": 13.7}, {"step": "CH2CHCH* → CH2CHC* + H*", "rev-vdW-DF2": [-0.22, 0.32, 10.7, 11.1, 11.4], "r²SCAN+rVV10": [-0.28, 0.3, 10.9, 11.3, 11.5], "optB88-vdW": [-0.15, 0.4, 9.9, 10.4, 10.8], "RPBE": [-0.17, 0.38, 10.1, 10.6, 11.0], "bonds_at_the_saddle": "C–H 1.57 Å", "log10_prefactor": 13.9}, {"step": "CH2CHC* → CHCHC* + H*", "rev-vdW-DF2": [0.02, 0.55, 8.4, 9.2, 9.8], "r²SCAN+rVV10": [-0.09, 0.49, 9.1, 9.8, 10.3], "optB88-vdW": [0.13, 0.66, 7.2, 8.2, 9.0], "RPBE": [0.15, 0.68, 7.0, 8.1, 8.9], "bonds_at_the_saddle": "C–H 1.58 Å", "log10_prefactor": 14.1}, {"step": "CHCHC* → CCHC* + H*", "rev-vdW-DF2": [0.23, 0.75, 6.4, 7.6, 8.4], "r²SCAN+rVV10": [0.19, 0.75, 6.4, 7.6, 8.4], "optB88-vdW": [0.32, 0.84, 5.5, 6.8, 7.8], "RPBE": [0.29, 0.81, 5.8, 7.1, 8.0], "bonds_at_the_saddle": "C–H 1.63 Å", "log10_prefactor": 14.2}, {"step": "Rh(CO)* → Rh* + CO*", "rev-vdW-DF2": [0.14, 0.35, 9.2, 9.9, 10.3], "r²SCAN+rVV10": [0.17, 0.31, 9.6, 10.2, 10.6], "optB88-vdW": [0.18, 0.34, 9.3, 9.9, 10.4], "RPBE": [0.25, 0.42, 8.5, 9.3, 9.8], "bonds_at_the_saddle": "Rh–C 2.54 Å", "log10_prefactor": 12.9}, {"step": "CO* → CO(g)", "times": "2", "rev-vdW-DF2": [2.1, 2.1, -5.7, -1.9, 0.7], "r²SCAN+rVV10": [2.3, 2.3, -7.8, -3.7, -0.8], "optB88-vdW": [2.0, 2.0, -4.6, -1.0, 1.5], "RPBE": [1.58, 1.58, -0.2, 2.7, 4.6], "log10_prefactor": 16.6}, {"step": "2 H* → H2*, with no saddle by assumption", "times": "2", "note": "Many starts of H2* fell apart as they relaxed on the learned potential PET-MAD, so the simulation lets it split and rejoin with no saddle, beside any path that has one. DFT didn't test that.", "reaction_energy_eV": {"rev-vdW-DF2": 0.57, "r²SCAN+rVV10": 0.62, "optB88-vdW": 0.53, "RPBE": 0.53}}, {"step": "H2* → H2(g)", "times": "2", "rev-vdW-DF2": [0.47, 0.47, 9.4, 10.2, 10.7], "r²SCAN+rVV10": [0.65, 0.65, 7.4, 8.6, 9.3], "optB88-vdW": [0.39, 0.39, 10.3, 10.9, 11.3], "RPBE": [0.22, 0.22, 12.0, 12.3, 12.6], "log10_prefactor": 14.3}, {"step": "Rh* → Rh(s)", "reaction_energy_eV": {"rev-vdW-DF2": -1.55, "r²SCAN+rVV10": -1.62, "optB88-vdW": -1.47, "RPBE": -1.36}}]}, {"dose": "O2", "sum": "CCHC* + 17/4 O2(g) → 3 CO2(g) + 1/2 H2O(g) + 2 O*", "steps": [{"step": "CCHC* → CHC* + C*", "rev-vdW-DF2": [-0.02, 1.13, 2.1, 4.2, 5.6], "r²SCAN+rVV10": [-0.18, 1.13, 2.2, 4.2, 5.6], "optB88-vdW": [0.04, 1.13, 2.2, 4.2, 5.6], "RPBE": [0.07, 1.18, 1.6, 3.7, 5.2], "bonds_at_the_saddle": "C–C 2.15 Å", "log10_prefactor": 14.1}, {"step": "O2(g) → O2*", "times": "17/4", "rev-vdW-DF2": [-1.7, 0.0, 5.2, 5.1, 5.1], "r²SCAN+rVV10": [-1.71, 0.0, 5.2, 5.1, 5.1], "optB88-vdW": [-1.73, 0.0, 5.2, 5.1, 5.1], "RPBE": [-0.92, 0.0, 5.2, 5.1, 5.1]}, {"step": "O2* → 2 O*", "times": "17/4", "rev-vdW-DF2": [-2.72, 0.09, 12.3, 12.4, 12.5], "r²SCAN+rVV10": [-2.93, 0.15, 11.6, 11.9, 12.0], "optB88-vdW": [-2.72, 0.08, 12.4, 12.5, 12.6], "RPBE": [-2.58, 0.11, 12.0, 12.2, 12.3], "bonds_at_the_saddle": "O–O 1.65 Å", "log10_prefactor": 13.2}, {"step": "CHC* + O* → CHCO*", "rev-vdW-DF2": [-0.22, 1.61, -4.2, -1.2, 0.9], "r²SCAN+rVV10": [-0.03, 1.78, -6.0, -2.7, -0.3], "optB88-vdW": [-0.32, 1.57, -3.7, -0.8, 1.3], "RPBE": [-0.56, 1.57, -3.8, -0.9, 1.2], "bonds_at_the_saddle": "C–O 1.90 Å", "log10_prefactor": 13.0}, {"step": "CHCO* → CO* + CH*", "rev-vdW-DF2": [-1.19, 0.24, 11.0, 11.4, 11.7], "r²SCAN+rVV10": [-1.33, 0.2, 11.4, 11.8, 12.0], "optB88-vdW": [-1.13, 0.32, 10.1, 10.7, 11.0], "RPBE": [-1.11, 0.31, 10.2, 10.8, 11.1], "bonds_at_the_saddle": "C–C 1.59 Å", "log10_prefactor": 13.5}, {"step": "CH* + O* → HCO*", "rev-vdW-DF2": [0.4, 1.68, -4.6, -1.5, 0.7], "r²SCAN+rVV10": [0.52, 1.84, -6.3, -2.9, -0.4], "optB88-vdW": [0.36, 1.69, -4.6, -1.5, 0.7], "RPBE": [0.28, 1.66, -4.4, -1.3, 0.9], "bonds_at_the_saddle": "C–O 1.81 Å", "log10_prefactor": 13.3}, {"step": "HCO* → CO* + H*", "rev-vdW-DF2": [-1.08, 0.34, 10.3, 10.8, 11.2], "r²SCAN+rVV10": [-1.15, 0.31, 10.7, 11.2, 11.5], "optB88-vdW": [-1.01, 0.39, 9.8, 10.4, 10.9], "RPBE": [-1.15, 0.35, 10.2, 10.8, 11.2], "bonds_at_the_saddle": "C–H 1.19 Å", "log10_prefactor": 13.9}, {"step": "C* + O* → CO*", "rev-vdW-DF2": [-0.96, 1.84, -6.1, -2.7, -0.3], "r²SCAN+rVV10": [-0.79, 2.03, -8.2, -4.4, -1.8], "optB88-vdW": [-1.0, 1.84, -6.1, -2.7, -0.3], "RPBE": [-1.24, 1.8, -5.7, -2.4, 0.0], "bonds_at_the_saddle": "C–O 1.86 Å", "log10_prefactor": 13.5}, {"step": "CO* + O* → CO2*", "times": "3", "rev-vdW-DF2": [0.95, 1.43, -2.1, 0.6, 2.5], "r²SCAN+rVV10": [1.12, 1.54, -3.2, -0.3, 1.7], "optB88-vdW": [0.86, 1.39, -1.6, 1.0, 2.9], "RPBE": [0.38, 1.36, -1.2, 1.3, 3.1], "bonds_at_the_saddle": "O–C 1.78 Å", "log10_prefactor": 13.2}, {"step": "CO2* → CO2(g)", "times": "3", "rev-vdW-DF2": [0.17, 0.17, 12.3, 12.4, 12.5], "r²SCAN+rVV10": [0.27, 0.27, 11.3, 11.6, 11.8], "optB88-vdW": [0.23, 0.23, 11.7, 11.9, 12.1], "RPBE": [-0.11, 0.0, 13.0, 13.1, 13.1], "log10_prefactor": 14.0}, {"step": "H* + O* → OH*", "rev-vdW-DF2": [0.29, 1.29, 0.6, 2.9, 4.5], "r²SCAN+rVV10": [0.29, 1.4, -0.6, 1.9, 3.7], "optB88-vdW": [0.25, 1.3, 0.4, 2.8, 4.4], "RPBE": [0.3, 1.27, 0.8, 3.1, 4.7], "bonds_at_the_saddle": "O–H 1.36 Å", "log10_prefactor": 14.2}, {"step": "2 OH* → H2O* + O*", "times": "1/2", "rev-vdW-DF2": [-0.26, 0.11, 12.1, 12.2, 12.2], "r²SCAN+rVV10": [-0.11, 0.26, 10.5, 10.9, 11.1], "optB88-vdW": [-0.26, 0.11, 12.1, 12.2, 12.2], "RPBE": [-0.53, 0.0, 13.0, 13.1, 13.1], "bonds_at_the_saddle": "O–H 1.32 Å, H–O 1.14 Å", "log10_prefactor": 13.2}, {"step": "H2O* → H2O(g)", "times": "1/2", "rev-vdW-DF2": [0.5, 0.5, 10.1, 10.8, 11.3], "r²SCAN+rVV10": [0.64, 0.64, 8.6, 9.6, 10.2], "optB88-vdW": [0.51, 0.51, 10.0, 10.7, 11.2], "RPBE": [0.08, 0.08, 13.0, 13.1, 13.1], "log10_prefactor": 15.2}]}, {"dose": "H2", "sum": "2 H2(g) + 2 O* → 2 H2O(g)", "steps": [{"step": "H2(g) → H2*", "times": "2", "rev-vdW-DF2": [-0.47, 0.0, 5.8, 5.7, 5.7], "r²SCAN+rVV10": [-0.65, 0.0, 5.8, 5.7, 5.7], "optB88-vdW": [-0.39, 0.0, 5.8, 5.7, 5.7], "RPBE": [-0.22, 0.0, 5.8, 5.7, 5.7]}, {"step": "H2* → 2 H*, with no saddle by assumption", "times": "2", "note": "Many starts of H2* fell apart as they relaxed on the learned potential PET-MAD, so the simulation lets it split and rejoin with no saddle, beside any path that has one. DFT didn't test that.", "reaction_energy_eV": {"rev-vdW-DF2": -0.57, "r²SCAN+rVV10": -0.62, "optB88-vdW": -0.53, "RPBE": -0.53}}, {"step": "H* + O* → OH*", "times": "4", "values": "as above"}, {"step": "2 OH* → H2O* + O*", "times": "2", "values": "as above"}, {"step": "H2O* → H2O(g)", "times": "2", "values": "as above"}]}]}, "competing_reactions": {"fastest_steps_of_each_reactant_and_ligand": {"Rh(CH2CHCH2)(CO)2*": [{"step": "Rh(CH2CHCH2)(CO)2* → Rh(CH2CHCH2)(CO)* + CO*", "values": "as above"}, {"step": "Rh(CH2CHCH2)(CO)2* → Rh(CO)2* + CH2CHCH2*", "note": "Its top is the highest of several saddles.", "rev-vdW-DF2": [-0.18, 0.53, 7.6, 8.4, 9.0], "r²SCAN+rVV10": [-0.3, 0.5, 7.9, 8.7, 9.2], "optB88-vdW": [-0.08, 0.61, 6.8, 7.8, 8.4], "RPBE": [0.23, 0.93, 3.4, 4.9, 6.0], "bonds_at_the_saddle": "Rh–C 2.20 Å", "log10_prefactor": 13.1}, {"step": "Rh(CH2CHCH2)(CO)2* → Rh(CH2CHCH)(CO)2* + H*", "rev-vdW-DF2": [-0.18, 0.69, 6.8, 7.7, 8.4], "r²SCAN+rVV10": [-0.32, 0.57, 8.0, 8.7, 9.3], "optB88-vdW": [-0.02, 0.89, 4.6, 5.9, 6.8], "RPBE": [0.27, 1.21, 1.2, 3.1, 4.5], "bonds_at_the_saddle": "C–H 1.56 Å", "log10_prefactor": 13.8}, {"step": "Rh(CH2CHCH2)(CO)2* → Rh(CH2CHCH2)(CO)2(g)", "rev-vdW-DF2": [3.27, 3.27, -15.7, -9.8, -5.7], "r²SCAN+rVV10": [3.78, 3.78, -21.2, -14.3, -9.5], "optB88-vdW": [3.25, 3.25, -15.5, -9.7, -5.5], "RPBE": [1.63, 1.63, 1.7, 4.6, 6.6], "log10_prefactor": 18.9}], "O2*": [{"step": "O2* → 2 O*", "values": "as above"}, {"step": "O2* → O2(g)", "rev-vdW-DF2": [1.7, 1.7, -1.0, 2.1, 4.2], "r²SCAN+rVV10": [1.71, 1.71, -1.1, 2.0, 4.1], "optB88-vdW": [1.73, 1.73, -1.3, 1.8, 3.9], "RPBE": [0.92, 0.92, 7.3, 8.9, 10.0], "log10_prefactor": 17.0}], "H2*": [{"step": "H2* → 2 H*", "rev-vdW-DF2": [-0.57, 0.02, 13.0, 13.1, 13.1], "r²SCAN+rVV10": [-0.62, 0.01, 13.0, 13.1, 13.1], "optB88-vdW": [-0.53, 0.04, 13.0, 13.1, 13.1], "RPBE": [-0.53, 0.03, 13.0, 13.1, 13.1], "bonds_at_the_saddle": "H–H 1.17 Å", "log10_prefactor": 13.3}, {"step": "H2* → H2(g)", "values": "as above"}], "CH2CHCH2*": [{"step": "CH2CHCH2* → CH2CHCH* + H*", "values": "as above"}, {"step": "CH2CHCH2* + O* → CH2CHCH* + OH*", "rev-vdW-DF2": [0.35, 1.48, -1.2, 1.3, 3.0], "r²SCAN+rVV10": [0.28, 1.54, -1.8, 0.8, 2.6], "optB88-vdW": [0.43, 1.61, -2.6, 0.1, 2.0], "RPBE": [0.49, 1.65, -3.0, -0.2, 1.7], "bonds_at_the_saddle": "C–H 1.45 Å, H–O 1.30 Å", "log10_prefactor": 14.3}], "CO*": [{"step": "CO* → CO(g)", "values": "as above"}, {"step": "CO* → C* + O*", "rev-vdW-DF2": [0.96, 2.8, -16.9, -11.8, -8.2], "r²SCAN+rVV10": [0.79, 2.83, -17.2, -12.1, -8.4], "optB88-vdW": [1.0, 2.84, -17.4, -12.2, -8.5], "RPBE": [1.24, 3.04, -19.5, -13.9, -10.0], "bonds_at_the_saddle": "C–O 1.86 Å", "log10_prefactor": 12.8}]}, "the_precursor_alone": {"about": "One dose and purge of the precursor on the clean face at 400 °C, in rev-vdW-DF2's simulation.", "gases_given_off_less_taken_up_per_nm2": {"CO(g)": 610, "C2H2(g)": 450, "H2(g)": 310, "Rh(CH2CHCH2)(CO)2(g)": -300, "CH3CHCH2(g)": 0.23}, "left_on_each_nm2": {"CCHC*": 3.6, "C2*": 0.52, "C*": 0.12}, "one_of_its_routes": "Rh(CH2CHCH2)(CO)2(g) → Rh(s) + 3/2 C2H2(g) + 2 CO(g) + H2(g)", "steps": [{"step": "Rh(CH2CHCH2)(CO)2(g) → Rh(CH2CHCH2)(CO)2*", "values": "as above"}, {"step": "Rh(CH2CHCH2)(CO)2* → Rh(CH2CHCH2)(CO)* + CO*", "values": "as above"}, {"step": "Rh(CH2CHCH2)(CO)* → Rh(CH2CHCH2)* + CO*", "rev-vdW-DF2": [0.08, 0.19, 10.6, 11.0, 11.2], "r²SCAN+rVV10": [0.12, 0.2, 10.5, 10.9, 11.1], "optB88-vdW": [0.13, 0.2, 10.5, 10.9, 11.1], "RPBE": [0.06, 0.21, 10.4, 10.8, 11.1], "bonds_at_the_saddle": "Rh–O 3.15 Å", "log10_prefactor": 12.6}, {"step": "Rh(CH2CHCH2)* → Rh* + CH2CHCH2*", "rev-vdW-DF2": [0.16, 0.38, 8.5, 9.1, 9.5], "r²SCAN+rVV10": [0.1, 0.34, 9.0, 9.5, 9.8], "optB88-vdW": [0.17, 0.41, 8.1, 8.8, 9.2], "RPBE": [0.56, 0.82, 3.8, 5.2, 6.2], "bonds_at_the_saddle": "Rh–C 2.18 Å", "log10_prefactor": 12.4}, {"step": "CH2CHCH2* → CH2CHCH* + H*", "values": "as above"}, {"step": "CH2CHCH* → CH2CHC* + H*", "values": "as above"}, {"step": "CH2CHC* → CHCHC* + H*", "values": "as above"}, {"step": "CHCHC* → CCHC* + H*", "values": "as above"}, {"step": "CCHC* → CHC* + C*", "values": "as above"}, {"step": "CHC* + H* → C2H2*", "rev-vdW-DF2": [-0.27, 0.7, 6.0, 7.3, 8.3], "r²SCAN+rVV10": [-0.17, 0.75, 5.4, 6.8, 7.8], "optB88-vdW": [-0.4, 0.7, 6.0, 7.3, 8.3], "RPBE": [-0.39, 0.7, 6.0, 7.3, 8.2], "bonds_at_the_saddle": "C–H 1.61 Å", "log10_prefactor": 13.5}, {"step": "CO* → CO(g)", "times": "2", "values": "as above"}, {"step": "C* + H* → CH*", "rev-vdW-DF2": [-0.28, 0.74, 5.5, 6.9, 7.8], "r²SCAN+rVV10": [-0.17, 0.82, 4.7, 6.2, 7.3], "optB88-vdW": [-0.35, 0.74, 5.5, 6.9, 7.9], "RPBE": [-0.37, 0.73, 5.6, 7.0, 8.0], "bonds_at_the_saddle": "C–H 1.61 Å", "log10_prefactor": 13.4}, {"step": "2 CH* → C2H2*", "times": "1/2", "rev-vdW-DF2": [0.46, 1.14, 0.6, 2.8, 4.3], "r²SCAN+rVV10": [0.57, 1.21, -0.1, 2.1, 3.7], "optB88-vdW": [0.4, 1.13, 0.7, 2.9, 4.4], "RPBE": [0.4, 1.13, 0.8, 2.9, 4.4], "bonds_at_the_saddle": "C–C 2.31 Å", "log10_prefactor": 12.8}, {"step": "C2H2* → C2H2(g)", "times": "3/2", "rev-vdW-DF2": [2.86, 2.86, -13.0, -7.8, -4.2], "r²SCAN+rVV10": [3.15, 3.15, -16.1, -10.4, -6.4], "optB88-vdW": [2.71, 2.71, -11.5, -6.6, -3.1], "RPBE": [2.1, 2.1, -5.0, -1.2, 1.5], "log10_prefactor": 17.3}, {"step": "2 H* → H2*, with no saddle by assumption", "values": "as above"}, {"step": "H2* → H2(g)", "values": "as above"}, {"step": "Rh* → Rh(s)", "values": "as above"}]}, "by_thermodynamics": {"about": "Each reactant's most favourable overall reaction by itself or with the film, whatever its rate, among the calculated solids and this network's gases, by rev-vdW-DF2's free energy at 300 °C.", "Rh(CH2CHCH2)(CO)2": {"reaction": "Rh(CH2CHCH2)(CO)2(g) → Rh(s) + 11/4 C(s) + CO2(g) + 5/4 CH4(g)", "electronic energy, and free energy at 200, 300 and 400 °C with each gas at 1 bar, in eV": {"rev-vdW-DF2": [-2.98, -3.39, -3.47, -3.55], "r²SCAN+rVV10": [-3.1, -3.51, -3.59, -3.67], "optB88-vdW": [-2.92, -3.33, -3.41, -3.49], "RPBE": [-2.18, -2.58, -2.67, -2.74]}, "agreement": "The functionals agree on the sign at 300 °C, where they differ by up to 0.92 eV, or 28% of its mean size."}, "O2": {"reaction": "Rh(s) + O2(g) → RhO2(s)", "electronic energy, and free energy at 200, 300 and 400 °C with each gas at 1 bar, in eV": {"rev-vdW-DF2": [-2.83, -1.84, -1.65, -1.45], "r²SCAN+rVV10": [-3.03, -2.04, -1.85, -1.66], "optB88-vdW": [-3.05, -2.07, -1.87, -1.68], "RPBE": [-1.83, -0.85, -0.65, -0.46]}, "agreement": "The functionals agree on the sign at 300 °C, where they differ by up to 1.22 eV, or 81% of its mean size."}, "H2": "none"}, "decomposition_in_the_gas": {"method": "Single points in Gaussian bases in our DFT code, on PBE0-D3(BJ) structures, for the single steps that a search with the learned potential OrbMol-v2 found likeliest. Saddles have transition-state theory's rates, and bonds that break without one a ceiling, from rejoining at every collision. The rates are for 10 Pa of the vapour in 100 Pa of N2, and are forward ones alone, so less is lost where the products rejoin. Surfaces, chains and routes of several steps aren't counted, and can be far faster. Against 5 measured rates of silanes' and aluminium alkyls' eliminations at high pressure, the rates were off by a mean factor of 18.1 in ωB97M-V, 19.8 in PBE0-D3(BJ) and 86.0 in r²SCAN-D4. As free-energy barriers, in ωB97M-V, 8 differences between them of over 0.2 eV (0.68 on average) were 29% off, and 100% had the right sign. So ωB97M-V missed our pass mark (tenfold, with differences under 50% off and 85% right in sign). No transition metal's rate was checked, nor the slowing at low pressure. These rates aren't in the simulation.", "Rh(CH2CHCH2)(CO)2": {"fastest_at_400_°C": "Rh(CH2CHCH2)(CO)2 → Rh(CH2CHCH2)(CO) + CO", "log10 of a ceiling on the calculated channels' forward rate per second at 200, 300 and 400 °C": {"ωB97M-V": [-1.3, 1.8, 3.7], "PBE0-D3(BJ)": [-3.8, 0.0, 2.5], "r²SCAN-D4": [-5.3, -1.3, 1.5], "ωB97M(2)": [-3.3, 0.4, 2.8], "CCSD(T)": [-2.2, 1.2, 3.3]}}, "O2": {"fastest_at_400_°C": "O2 → 2 O", "log10 of a ceiling on the calculated channels' forward rate per second at 200, 300 and 400 °C": {"ωB97M-V": [-48.3, -38.7, -32.0], "PBE0-D3(BJ)": [-49.1, -39.4, -32.5], "r²SCAN-D4": [-51.4, -41.2, -34.1], "ωB97M(2)": [-47.9, -38.4, -31.7], "CCSD(T)": [-45.8, -36.6, -30.2]}}, "H2": {"fastest_at_400_°C": "H2 → 2 H", "log10 of a ceiling on the calculated channels' forward rate per second at 200, 300 and 400 °C": {"ωB97M-V": [-39.8, -31.6, -25.8], "PBE0-D3(BJ)": [-38.0, -30.1, -24.5], "r²SCAN-D4": [-39.4, -31.3, -25.6], "ωB97M(2)": [-39.8, -31.6, -25.8], "CCSD(T)": [-40.2, -31.9, -26.1]}}}}, "simulated_growth": {"about": "Simulated every 25 °C. Growth is the metal's atoms a nm² in the last cycle, and counts from 0.15. It's unlimited, as in chemical vapour deposition, if it's over 30 or if a dose of the precursor by itself still deposits over a quarter as much after 200 to 1,900 s of it, on the shared steps, which lack any traps or routes that this cycle's add. That deposit may then still be changing, by tenfold or more. What one reactant deposits otherwise is named at about that share, and etching is a net loss of the metal. Such rates assume an endless supply of gas. Self-limited growth needn't be saturated, since the cycle may clear the residues that stop a reactant by itself. A window is where growth is self-limited, the metal's share of the deposit is within 9 at.% of the film's, the precursor doesn't go on depositing with its residues, and no foreign solid is named. One is named only if it's favoured at the end of every dose (in unlimited growth, of the precursor's), among the elements and the incomplete set of compounds, nearly all binary, that were calculated. The face also has to hold over one atom a nm² of each of its foreign elements, even if only in whole ligands, so a solid may be favoured within a window too. Of several, the one that gains most for each of its atoms is named, though another may be more stable. Where the cycles swing, and no solid passes that test in all of them, one that passes it in over half of them is named. All four functionals put every checked deposition from a halide, a carbonyl or RuO4 too far uphill, by about half of its enthalpy's mean size, so a lack of growth, or etching, may be false even where they agree.", "doubt": "Its outcome depends on steps whose tops weren't found. The precursor's carbon has no sink in the model's main runs, so any that stays shuts the face, and limits the growth by assumption. A lack of deposition by the precursor alone, or a window's upper end, is therefore no sign that it's stable. In the other limit, if its carbon can also become graphite with no barrier, which may be too easy, the precursor alone first goes on depositing at 200 °C in rev-vdW-DF2. Only bare C atoms and chains become graphite, so any other fragments can jam the face, and delay that by over 100 K. RhO2 leaves as fast as its vapour pressure in the model allows at 350 to 400 °C in RPBE. That rate is an upper bound, and the pressure can be several powers of ten off, so any etching, onset or end of growth there is unsure.", "rev-vdW-DF2": {"°C": [100, 150, 200, 250, 300, 350, 400], "Rh in a cycle": [1.0, 3.6, 4.1, 5.2, 17, 81, 300], "Rh from the precursor alone, with no sink for its carbon": [0, 0, 0.053, 1.2, 13, 77, 300], "Rh from the precursor alone, if its residues can form solids, and its carbon graphite, with no barrier": [0, 0, 4.1, 6.1, 40, 430, 3400], "still_changing_in_the_last_cycle": "50 to 75 °C", "where_the_layer_swings_from_cycle_to_cycle_so_that_the_last_ones'_mean_is_given": "150 °C", "C left in broken ligands by its first dose": [7.2, 12, 12, 12, 12, 12, 12]}, "r²SCAN+rVV10": {"outcomes": {"50 °C": "self-limited growth, with solid Rh2O3 favoured", "75 to 250 °C": "self-limited growth", "275 to 650 °C": "unlimited growth, with solid C favoured"}, "°C": [100, 150, 200, 250, 300, 350, 400], "Rh in a cycle": [1.1, 2.4, 4.2, 4.6, 10, 51, 220], "Rh from the precursor alone, with no sink for its carbon": [0.009, 0, 0.043, 0.53, 6.2, 46, 220], "Rh from the precursor alone, if its residues can form solids, and its carbon graphite, with no barrier": [0.009, 0, 0.085, 5.0, 18, 170, 1400], "C left in broken ligands by its first dose": [7.1, 7.9, 12, 12, 12, 12, 12]}, "optB88-vdW": {"outcomes": {"50 °C": "no growth of Rh", "75 °C": "no growth of Rh, with solid C favoured", "100 to 225 °C": "self-limited growth", "250 to 650 °C": "unlimited growth, with solid C favoured"}, "°C": [100, 150, 200, 250, 300, 350, 400], "Rh in a cycle": [0.99, 3.8, 4.2, 8.6, 73, 610, 3100], "Rh from the precursor alone, with no sink for its carbon": [0, 0.0088, 0.18, 4.6, 69, 610, 3100], "Rh from the precursor alone, if its residues can form solids, and its carbon graphite, with no barrier": [0, 0.0099, 4.2, 9.3, 90, 940, 6900], "still_changing_in_the_last_cycle": "50 to 75 °C", "earlier_cycles_that_did_grow_where_the_last_doesn't,_if_ten_or_more": {"50 °C": 58, "75 °C": 23}, "where_the_layer_swings_from_cycle_to_cycle_so_that_the_last_ones'_mean_is_given": "150 °C", "C left in broken ligands by its first dose": [7.5, 12, 12, 12, 12, 12, 12], "at_75_°C_where_the_cycles_give_no_growth": {"left_on_each_nm2": {"O*": 7.1, "CH3CO*": 5.7}, "most_limiting_step": "CO* + O* → CO2*, in the dose and purge of Rh(CH2CHCH2)(CO)2. Its barrier on the bare face is 1.39 eV. Made ten times faster both ways, it raises the growth a few cycles later from 0.011 to 0.016, the most of 18 tried that pile up no residue. Over the last 20 of 200 more cycles the mean growth is 0.016 with that haste, and 0.011 without."}}, "RPBE": {"outcomes": {"50 °C": "no growth of Rh", "75 to 100 °C": "self-limited growth, with solid C favoured", "125 to 150 °C": "self-limited growth", "175 to 200 °C": "self-limited growth, with solid C favoured", "225 to 600 °C": "unlimited growth, with solid C favoured", "625 to 650 °C": "etching"}, "°C": [100, 150, 200, 250, 300, 350, 400], "Rh in a cycle": [2.0, 3.3, 3.9, 12, 67, 190, 360], "Rh from the precursor alone, with no sink for its carbon": [0, 0.015, 0.54, 9.2, 64, 180, 360], "Rh from the precursor alone, if its residues can form solids, and its carbon graphite, with no barrier": [0, 0.043, 4.3, 22, 390, 9000, 140000], "still_changing_in_the_last_cycle": "50 to 75 °C", "earlier_cycles_that_did_grow_where_the_last_doesn't,_if_ten_or_more": {"50 °C": 93}, "C left in broken ligands by its first dose": [8.1, 10, 10, 9.8, 8.8, 7.5, 6.5], "at_50_°C_where_the_cycles_give_no_growth": {"left_on_each_nm2": {"O*": 7.8, "RhO(CH2CHCH2)*": 3.1}, "most_limiting_step": "H* + O* → OH*, in the dose and purge of H2. Its barrier on the bare face is 1.27 eV. Made ten times faster both ways, it raises the growth a few cycles later from 0.00015 to 1.3, the most of 2 tried that pile up no residue. Over the last 20 of 200 more cycles the mean growth is 1.2 with that haste, and 0.00042 without."}}, "rev-vdW-DF2, if every adsorbate crowds every other": {"50 °C": "self-limited growth, with solid C favoured", "75 to 225 °C": "self-limited growth", "250 to 650 °C": "unlimited growth, with solid C favoured"}}, "one_simulated_cycle": {"about": "Cycle 3 of rev-vdW-DF2's simulation at 175 °C, on each nm². Only the largest amounts are given.", "doses": [{"dose": "Rh(CH2CHCH2)(CO)2", "gases_given_off_less_taken_up": {"CO(g)": 8.1, "H2(g)": 8.0, "Rh(CH2CHCH2)(CO)2(g)": -4.0, "C2H2(g)": 0.024}, "left_after_its_purge": {"CCHC*": 4.0}}, {"dose": "O2", "gases_given_off_less_taken_up": {"O2(g)": -18, "CO2(g)": 12, "H2O(g)": 2.0, "H2(g)": 0.06, "CH2CO(g)": 0.025}, "left_after_its_purge": {"O*": 11}}, {"dose": "H2", "gases_given_off_less_taken_up": {"H2(g)": -11, "H2O(g)": 11}, "left_after_its_purge": {}}]}, "simulated_window_up_to_400_°C": {"rev-vdW-DF2": "75 to 250 °C", "r²SCAN+rVV10": "75 to 250 °C", "optB88-vdW": "100 to 225 °C", "RPBE": "125 to 150 °C", "agreement": "All have one, and share 125 to 150 °C.", "rev-vdW-DF2, if every adsorbate crowds every other": "75 to 225 °C", "rev-vdW-DF2, if the steps whose tops weren't found have no barrier": "50 to 250 °C", "what the precursor's own deposition leaves of each window if its carbon can also become graphite with no barrier": {"rev-vdW-DF2": "75 to 175 °C", "r²SCAN+rVV10": "75 to 200 °C", "optB88-vdW": "100 to 150 °C", "RPBE": "125 to 150 °C"}, "caveat": "Within rev-vdW-DF2's window, a long dose of the precursor by itself favours solid C. It might go on decomposing on that solid, which the model can't show, so a real window may end far lower.", "solids_within_a_cycle": "At 175 °C rev-vdW-DF2 favours solid C after Rh(CH2CHCH2)(CO)2, by 1.19 eV an atom; and RhO2 after O2, by 0.36 eV an atom. The model keeps such atoms on top, for another dose to remove, so a real film may be less pure, or that solid.", "self-limited growth, without the window's other conditions": {"rev-vdW-DF2": "50 to 250 °C", "r²SCAN+rVV10": "50 to 250 °C", "optB88-vdW": "100 to 225 °C", "RPBE": "75 to 200 °C"}}}